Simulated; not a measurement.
{"formula": "Ag2W2O7", "space_group": "C2/m", "property": "Bader charges", "method": {"name": "r²SCAN, with Bader's analysis of the density", "program": "our DFT code", "known_error": "In our tests on over 100 crystals, our DFT code's and VASP's mean charges of an element differed by 0.01 e in the median, and by about 0.3 e at most, in perchlorates, where our DFT code's match a calculation with all the electrons."}, "notes": ["Sites are numbered by element in the order of the structure's list, and are given only where an element's atoms differ by 0.05 e or more.", "A Bader charge is not an oxidation state: in a salt it's usually smaller, and in an alloy it also counts how the atoms share the space.", "Our own script averages the atoms' charges, and gives any maximum of the density on a bond between two like atoms of a non-metal or metalloid to those atoms.", "The values leave out spin–orbit coupling.", "The remaining notes are on the crystal's structure and ground state.", "r²SCAN puts Cu's and Ag's filled d levels too high, so such a compound's gap is typically 0.8 to 1.5 eV too narrow, and can close."], "caution": "The crystal's structure or ground state is in some doubt; see the notes after the results.", "structure": {"cell": {"a": 6.601, "b": 8.959, "c": 6.032, "beta": 101.44}, "sites": [["Ag", "4g", 0, 0.3231, 0], ["W", "4i", 0.2519, 0, 0.3997], ["O", "2c", 0, 0, 0.5], ["O", "4i", 0.4322, 0, 0.6751], ["O", "8j", 0.2252, 0.1632, 0.2349]], "relaxed_in": "r²SCAN", "starting_structure": "a calculated one from the Alexandria database"}, "values": {"mean_charges_e": {"Ag": 0.8, "W": 2.99, "O": -1.08}, "charges_of_unlike_sites_e": {"O1": -1.15, "O2": -1.16, "O3": -1.03}, "mean_basin_volumes_Å3": {"Ag": 19.3, "W": 10.8, "O": 16.2}}, "ground_state": {"method": "r²SCAN", "program": "our DFT code", "energy_above_hull_meV_per_atom": 66, "magnetic_order": "none"}, "notes_on_the_results": {"notes": ["The remaining notes are on the crystal's structure and ground state.", "The crystal lies 66 meV per atom above another structure of this formula, a measured one (COD 4027815) in space group P-1."]}, "run_times": {"this_property": ["Our DFT code, r²SCAN single point with Bader charges (11 atoms, 216 k-points): 35 s on 4 vCPUs (Intel Xeon)."]}}